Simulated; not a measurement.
{"material": "amorphous SiO₂/largely crystalline HfO₂ with an oxide layer of 50% In and 50% Sn", "family": "dipole layers between amorphous silica and largely crystalline hafnia", "design": {"dopant": "Sn", "codopant": "In", "share": 50}, "added_cations_1e14_per_cm2": {"In": 3.63, "Sn": 3.63}, "method": "Learned potentials made this structure. NEP89 quenched the two films, and PET-MAD relaxed them, and then, with every mass set to 25 u, melted the middle of the stack at 5000 K, held it at 3200 K for 4.5 ps, cooled it to 1400 K in 9 ps and then to 100 K, and relaxed it. r²SCAN at 500 eV (PAW, Γ point, dipole correction) then relaxed it for up to 12 steps, towards 0.12 eV/Å. Atoms tagged 0 stayed where the potentials put them, and those tagged 2 moved as one body. The undoped stacks' and crystalline oxides' values were calculated beforehand in the DFT code, with the same PAW files. A threshold shift is the vacuum step of a blank, which is the same stack with a layer of HfO₂, less this stack's.", "check_against_measurements": "This method missed its check: for six elements, differences between mean shifts were 0.32 V off, where 0.25 was allowed and predicting no change gives 0.44. That supports a large change's direction, and not its size. The other quantities are unchecked. No measured shift was compared for In. No measured shift was compared for Sn.", "limits": "There is no silicon channel, gate metal or fixed charge, and the layer was put at the interface by hand. The potentials have no explicit long-range electrostatics. PET-MAD's energies favour large dipoles more than r²SCAN's do, so it probably exaggerates differences between layers. The slab's free faces can set its gap. The melt's height is fixed by an assumed volume for each oxide, which the added thickness mostly repeats.", "note": "This is one small glass. Its step scatters from glass to glass by 0.6 to 1.2 V, depending on the layer, so only the mean of many is a prediction. A state's shares are as the DFT code divides it among the atoms, and another division would give other shares.", "zero_of_the_shifts": "The blank only adds HfO₂ to HfO₂, which should shift nothing, yet its vacuum step lies 0.26 ± 0.05 V from that of the stack with no layer, for an unknown cause. So the zero of these shifts is unsure by about that much, and those from the blank were mostly more negative than the measured ones. This layer's mean shift is negative from the blank and positive from the stack with no layer, so the calculation doesn't show which way it moves a threshold.", "threshold_shift_of_all_cells_V": {"mean": -0.106, "standard_error": 0.069, "cells": 125, "mean_from_the_stack_with_no_layer": 0.149}, "r2SCAN": {"vacuum_step_hafnia_less_silica_eV": -3.057, "slab_gap_eV": 1.713, "highest_filled_state_shares": {"O": 0.96, "Si": 0.04, "Hf": 0.0, "Sn": 0.0, "In": 0.0}, "lowest_empty_state_shares": {"O": 0.56, "Si": 0.01, "Hf": 0.05, "Sn": 0.29, "In": 0.09}, "threshold_shift_V": 2.031, "largest_force_left_eV_per_angstrom": 0.073, "dopants": {"In": {"effective_coordination_number": 5.07, "oxygen_bond_angstrom": 2.145, "share_of_its_oxygens_on_Si": 0.16, "share_of_its_oxygens_on_Hf": 0.68}, "Sn": {"effective_coordination_number": 5.11, "oxygen_bond_angstrom": 2.057, "share_of_its_oxygens_on_Si": 0.31, "share_of_its_oxygens_on_Hf": 0.56}}, "Si_O_Si_bridges": 45, "oxygens_on_one_Si": 7, "O_O_bonds": 0}, "structure_from_the_learned_potentials": {"cell_angstrom": [10.5, 10.5, 29.0], "elements": "O Si O Si O O O O O O Si O Si O O O O Si O Si O O O Si O O Si O O O O Si Si Si O O Si O Si O O O O O O O Si Si Si O Si O Si Si O Si O O O O Si O Si Si O O O O O O Si O O Hf O O O O O O O Hf O O Hf O O Hf Hf Hf Hf O O O O O Hf O O O O O Hf O Hf Hf Hf O Hf O Hf Hf O O O Hf O Hf Hf O O O O Hf O O O O O O Hf O O Hf O O Hf O O Hf Hf O O O O O O Sn O Sn O O O O O O In In In In O O O Sn O Sn", "tags": "1000110001011011010110111001100111110001110011100010011110000100000001001121121222111222111222112121122121211221121121122122122221122211211222111111111111111111111111", "positions_angstrom": [[1.066, 3.192, 10.36], [8.499, 0.38, 6.51], [6.005, 5.307, 8.102], [9.253, 5.872, 7.045], [6.894, 2.788, 11.881], [7.169, 3.784, 9.66], [2.183, 1.842, 8.291], [8.112, 10.235, 7.953], [0.698, 2.908, 6.37], [6.117, 9.262, 9.806], [9.8, 2.844, 7.217], [8.108, 5.934, 10.65], [0.972, 1.904, 9.39], [5.594, 0.103, 7.484], [4.092, 3.702, 12.658], [0.449, 1.709, 12.793], [1.512, 9.627, 7.959], [5.766, 9.25, 11.433], [10.091, 1.973, 8.554], [9.388, 6.587, 9.97], [4.55, 4.035, 10.06], [7.318, 10.379, 5.498], [6.846, 1.14, 9.698], [4.694, 4.748, 11.53], [8.296, 0.449, 11.882], [7.854, 5.862, 6.213], [1.434, 7.113, 6.196], [0.159, 5.569, 10.269], [2.75, 8.158, 9.898], [1.994, 0.681, 5.93], [9.397, 4.352, 7.584], [0.826, 3.001, 13.686], [1.186, 0.582, 11.908], [0.126, 4.231, 11.194], [9.522, 8.009, 17.642], [4.31, 8.63, 11.795], [5.011, 2.874, 6.295], [5.503, 6.865, 5.995], [4.252, 7.87, 6.003], [9.802, 7.758, 13.511], [1.789, 7.517, 12.225], [0.861, 0.606, 10.327], [9.069, 6.907, 8.308], [4.816, 9.271, 5.287], [6.828, 8.602, 12.411], [3.776, 6.085, 11.435], [7.553, 4.349, 11.148], [2.5, 8.381, 8.351], [2.096, 2.129, 6.686], [8.59, 2.023, 6.488], [3.165, 7.568, 11.35], [5.71, 4.23, 5.714], [5.738, 3.947, 8.978], [0.284, 8.132, 12.212], [9.935, 7.906, 10.829], [7.101, 1.32, 11.307], [0.804, 4.303, 12.704], [1.685, 7.072, 7.815], [0.053, 6.23, 6.077], [9.991, 10.393, 6.204], [1.025, 9.971, 6.429], [6.219, 5.119, 11.894], [6.66, 10.376, 8.665], [6.28, 5.552, 6.501], [3.852, 8.416, 7.469], [5.303, 1.534, 5.413], [3.381, 3.003, 6.261], [5.571, 2.79, 7.84], [1.128, 8.597, 5.601], [0.516, 9.716, 12.464], [5.718, 0.02, 5.86], [2.946, 6.941, 5.51], [1.287, 0.618, 19.872], [9.874, 1.443, 19.547], [6.482, 9.362, 21.893], [10.084, 5.401, 18.021], [1.006, 8.103, 19.511], [6.48, 4.115, 21.895], [9.639, 0.153, 17.967], [8.233, 3.789, 23.706], [8.232, 9.04, 23.706], [4.73, 5.23, 22.188], [1.185, 0.674, 16.422], [3.283, 3.396, 16.683], [8.129, 9.26, 18.435], [9.981, 9.363, 21.89], [1.239, 1.347, 23.653], [8.231, 10.478, 22.18], [8.408, 4.164, 17.972], [4.526, 4.338, 18.107], [6.521, 1.382, 19.576], [9.984, 1.389, 21.699], [4.733, 1.347, 23.652], [2.978, 4.116, 21.895], [2.831, 8.468, 17.834], [10.436, 2.782, 18.179], [4.732, 10.477, 22.181], [4.705, 7.967, 19.535], [1.229, 3.787, 23.713], [8.177, 2.688, 16.752], [3.658, 0.492, 17.725], [6.481, 6.639, 21.704], [2.981, 7.893, 23.285], [8.263, 5.435, 20.008], [2.981, 2.64, 23.28], [9.705, 1.542, 16.119], [9.982, 2.643, 23.281], [2.907, 5.817, 17.931], [3.152, 1.399, 19.53], [1.227, 9.04, 23.707], [1.231, 5.228, 22.188], [9.94, 6.779, 19.545], [5.646, 0.449, 11.91], [2.984, 1.393, 21.693], [8.249, 0.138, 20.065], [2.786, 7.071, 19.572], [4.727, 3.787, 23.709], [6.49, 6.584, 19.61], [3.032, 1.36, 15.95], [9.984, 4.112, 21.894], [8.224, 1.35, 23.65], [5.217, 2.624, 18.863], [1.237, 6.6, 23.657], [1.23, 10.479, 22.18], [8.137, 2.666, 19.481], [2.986, 6.643, 21.701], [2.98, 9.368, 21.898], [9.981, 6.639, 21.703], [8.233, 6.599, 23.659], [8.283, 5.736, 16.16], [4.793, 9.169, 17.917], [6.48, 1.39, 21.694], [4.732, 9.037, 23.706], [6.482, 7.891, 23.285], [8.204, 7.959, 19.919], [4.81, 8.007, 16.196], [9.982, 7.895, 23.282], [4.704, 5.435, 19.973], [7.715, 8.133, 15.236], [6.479, 2.642, 23.278], [8.233, 5.229, 22.186], [4.732, 6.596, 23.663], [2.839, 3.295, 19.221], [4.761, 0.255, 20.105], [5.135, 5.221, 16.04], [2.694, 5.693, 14.63], [8.975, 0.139, 15.052], [9.535, 7.286, 15.573], [1.239, 5.594, 20.071], [6.477, 6.748, 16.07], [6.66, 7.809, 17.887], [6.482, 10.442, 18.087], [2.792, 0.774, 11.954], [3.641, 0.114, 14.613], [2.321, 2.68, 14.316], [4.826, 2.359, 14.809], [8.31, 9.574, 13.428], [0.899, 9.326, 17.551], [2.899, 7.088, 16.04], [1.349, 4.314, 18.256], [10.375, 3.033, 14.984], [0.923, 7.854, 15.933], [9.1, 3.805, 11.491], [3.864, 4.143, 14.717], [6.518, 5.086, 18.158], [4.22, 1.394, 13.123]]}, "structure_after_r2SCAN": {"cell_angstrom": [10.5, 10.5, 29.0], "elements": "O Si O Si O O O O O O Si O Si O O O O Si O Si O O O Si O O Si O O O O Si Si Si O O Si O Si O O O O O O O Si Si Si O Si O Si Si O Si O O O O Si O Si Si O O O O O O Si O O Hf O O O O O O O Hf O O Hf O O Hf Hf Hf Hf O O O O O Hf O O O O O Hf O Hf Hf Hf O Hf O Hf Hf O O O Hf O Hf Hf O O O O Hf O O O O O O Hf O O Hf O O Hf O O Hf Hf O O O O O O Sn O Sn O O O O O O In In In In O O O Sn O Sn", "tags": "1000110001011011010110111001100111110001110011100010011110000100000001001121121222111222111222112121122121211221121121122122122221122211211222111111111111111111111111", "positions_angstrom": [[1.085, 3.217, 10.302], [8.499, 0.38, 6.51], [6.005, 5.307, 8.102], [9.253, 5.872, 7.045], [6.921, 2.78, 11.885], [7.172, 3.8, 9.666], [2.183, 1.842, 8.291], [8.112, 10.235, 7.953], [0.698, 2.908, 6.37], [6.129, 9.263, 9.798], [9.8, 2.844, 7.217], [8.16, 5.973, 10.666], [0.977, 1.909, 9.366], [5.594, 0.103, 7.484], [4.126, 3.735, 12.54], [0.532, 1.771, 12.785], [1.512, 9.627, 7.959], [5.804, 9.253, 11.415], [10.091, 1.973, 8.554], [9.415, 6.632, 9.932], [4.534, 4.046, 10.023], [7.318, 10.379, 5.498], [6.847, 1.162, 9.669], [4.728, 4.799, 11.445], [8.394, 0.481, 11.784], [7.854, 5.862, 6.213], [1.434, 7.113, 6.196], [0.178, 5.603, 10.174], [2.789, 8.213, 9.895], [1.994, 0.681, 5.93], [9.397, 4.352, 7.584], [0.91, 3.136, 13.564], [1.274, 0.648, 11.884], [0.153, 4.276, 11.094], [9.735, 8.219, 17.363], [4.343, 8.671, 11.82], [5.011, 2.874, 6.295], [5.503, 6.865, 5.995], [4.252, 7.87, 6.003], [9.878, 7.779, 13.371], [1.849, 7.533, 12.186], [0.896, 0.63, 10.324], [9.069, 6.907, 8.308], [4.816, 9.271, 5.287], [6.878, 8.593, 12.373], [3.848, 6.142, 11.372], [7.601, 4.388, 11.121], [2.5, 8.381, 8.351], [2.096, 2.129, 6.686], [8.59, 2.023, 6.488], [3.219, 7.614, 11.322], [5.71, 4.23, 5.714], [5.738, 3.947, 8.978], [0.376, 8.194, 12.112], [10.004, 7.962, 10.752], [7.17, 1.338, 11.252], [0.882, 4.408, 12.568], [1.685, 7.072, 7.815], [0.053, 6.23, 6.077], [9.991, 10.393, 6.204], [1.025, 9.971, 6.429], [6.25, 5.13, 11.851], [6.66, 10.376, 8.665], [6.28, 5.552, 6.501], [3.852, 8.416, 7.469], [5.303, 1.534, 5.413], [3.381, 3.003, 6.261], [5.571, 2.79, 7.84], [1.128, 8.597, 5.601], [0.636, 9.763, 12.444], [5.718, 0.02, 5.86], [2.946, 6.941, 5.51], [1.521, 0.882, 19.571], [10.096, 1.694, 19.247], [6.728, 9.643, 21.57], [10.356, 5.643, 17.659], [1.238, 8.359, 19.177], [6.726, 4.396, 21.571], [9.841, 0.383, 17.694], [8.479, 4.07, 23.382], [8.478, 9.321, 23.382], [4.976, 5.51, 21.864], [1.311, 0.858, 16.139], [3.354, 3.641, 16.493], [8.334, 9.489, 18.124], [10.227, 9.644, 21.566], [1.485, 1.628, 23.329], [8.477, 10.759, 21.856], [8.659, 4.376, 17.676], [4.746, 4.581, 17.845], [6.758, 1.631, 19.233], [10.23, 1.669, 21.375], [4.979, 1.628, 23.329], [3.225, 4.397, 21.572], [3.057, 8.709, 17.493], [10.625, 3.054, 17.905], [4.979, 10.758, 21.857], [4.93, 8.223, 19.202], [1.476, 4.068, 23.389], [8.299, 2.81, 16.594], [3.849, 0.708, 17.471], [6.728, 6.92, 21.38], [3.227, 8.174, 22.961], [8.524, 5.679, 19.67], [3.227, 2.921, 22.956], [9.797, 1.686, 15.862], [10.228, 2.923, 22.957], [3.165, 6.081, 17.626], [3.395, 1.675, 19.238], [1.473, 9.321, 23.383], [1.477, 5.508, 21.864], [10.19, 7.005, 19.213], [5.744, 0.447, 11.885], [3.23, 1.674, 21.369], [8.465, 0.38, 19.749], [3.018, 7.324, 19.245], [4.973, 4.068, 23.385], [6.73, 6.84, 19.294], [3.17, 1.534, 15.725], [10.231, 4.393, 21.57], [8.47, 1.631, 23.326], [5.418, 2.848, 18.533], [1.484, 6.88, 23.333], [1.476, 10.76, 21.856], [8.368, 2.92, 19.243], [3.232, 6.924, 21.377], [3.226, 9.648, 21.574], [10.227, 6.92, 21.379], [8.479, 6.88, 23.335], [8.474, 5.852, 15.909], [5.015, 9.39, 17.563], [6.726, 1.67, 21.37], [4.979, 9.318, 23.382], [6.728, 8.172, 22.961], [8.433, 8.201, 19.614], [5.038, 8.156, 15.889], [10.228, 8.176, 22.958], [4.945, 5.695, 19.67], [7.916, 8.27, 15.087], [6.726, 2.923, 22.954], [8.479, 5.51, 21.862], [4.978, 6.877, 23.339], [3.053, 3.571, 18.989], [5.013, 0.537, 19.808], [5.333, 5.339, 15.785], [2.868, 5.868, 14.381], [9.059, 0.246, 14.881], [9.735, 7.388, 15.387], [1.473, 5.848, 19.74], [6.67, 6.874, 15.824], [6.871, 8.03, 17.587], [6.689, 10.663, 17.775], [2.873, 0.903, 11.892], [3.802, 0.235, 14.462], [2.394, 2.855, 14.207], [4.922, 2.502, 14.681], [8.391, 9.599, 13.299], [1.113, 9.538, 17.24], [3.096, 7.334, 15.703], [1.625, 4.522, 17.83], [10.448, 3.267, 14.843], [1.114, 8.037, 15.656], [9.139, 3.828, 11.457], [3.968, 4.29, 14.54], [6.746, 5.337, 17.864], [4.37, 1.533, 12.964]]}, "run_times": ["melt and quench of 2 cells with the learned potential PET-MAD, 64 runs (166 atoms): 2,500 to 6,075 s each on 4 vCPUs (AMD EPYC, Intel Xeon).", "r²SCAN relaxation, 127 runs (166 atoms): 131 to 1,155 s each on 16 vCPUs (AMD EPYC, Intel Xeon).", "HSE06 single point, 4 runs (166 atoms): 437 to 1,219 s each on 16 vCPUs (AMD EPYC, Intel Xeon)."]}